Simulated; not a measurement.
{"formula": "NaPu2Br6", "space_group": "R3", "property": "Bader charges", "method": {"name": "r²SCAN+U (U = 1 eV on Pu), with Bader's analysis of the density", "program": "our DFT code", "known_error": "In our tests on over 100 crystals, our DFT code's and VASP's mean charges of an element differed by 0.01 e in the median, and by about 0.3 e at most, in perchlorates, where our DFT code's match a calculation with all the electrons."}, "notes": ["A Bader charge is not an oxidation state: in a salt it's usually smaller, and in an alloy it also counts how the atoms share the space.", "Our own script averages the atoms' charges, and gives any maximum of the density on a bond between two like atoms of a non-metal or metalloid to those atoms.", "The values leave out spin–orbit coupling.", "The remaining notes are on the crystal's structure and ground state.", "In our tests, r²SCAN+U put plutonium's dihalides, Pu₂Cl₅ and Pu₂Br₅ 40 to 110 meV per atom below mixtures of the metal and the trihalide. That is doubtful, since a study of the phase diagram of Pu and PuCl₃ found no lower chloride (Los Alamos report LADC-5728).", "r²SCAN+U can choose the wrong magnetic order, or give one to a crystal that really has none."], "caution": "The crystal's structure or ground state is in some doubt; see the notes after the results.", "structure": {"cell": {"a": 7.465, "c": 20.352}, "sites": [["Na", "3a", 0, 0, 0], ["Pu", "3a", 0, 0, 0.31], ["Pu", "3a", 0, 0, 0.4988], ["Br", "9b", 0.0199, 0.3532, 0.5721], ["Br", "9b", 0.0349, 0.6746, 0.0705]], "relaxed_in": "r²SCAN+U (U = 1 eV on Pu)", "starting_structure": "a calculated one from the Alexandria database"}, "values": {"mean_charges_e": {"Na": 0.88, "Pu": 1.75, "Br": -0.73}, "mean_basin_volumes_Å3": {"Na": 10.0, "Pu": 23.5, "Br": 43.1}}, "ground_state": {"method": "r²SCAN+U", "program": "our DFT code", "energy_above_hull_meV_per_atom": 20, "magnetic_order": "ferromagnetic"}, "notes_on_the_results": {"notes": ["The basins leave out 4% of the cell, where the density is under 0.001 electrons per bohr³.", "The remaining notes are on the crystal's structure and ground state.", "The ground state's moments on plutonium are the spins alone, without the orbital moments that spin–orbit coupling brings. The real moments on plutonium, and their order, may be quite different, or they may vanish.", "An order of the f orbitals strains the crystal by up to 1.0% and shifts atoms by up to 0.03 Å, which is averaged out in the structure that is given."]}, "run_times": {"this_property": ["Our DFT code, r²SCAN+U single point with Bader charges (9 atoms, 384 k-points, spin-polarised): 6.9 min on 16 vCPUs (Intel Xeon)."]}}